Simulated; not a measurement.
{"formula": "CaReO4Cl·2H2O", "space_group": "Cmcm", "property": "refractive index and optical absorption", "method": {"name": "r²SCAN by independent particles, moved to HSE06's gap, without excitons, local fields, phonons or spin–orbit coupling", "program": "dft", "known_error": "In our tests on 54 crystals with direct gaps over 1.2 eV, it missed the refractive index measured below the gap by 3% on average, while Abbe numbers were about a quarter too high, and absorption near the edge was often only half the measured."}, "notes": ["If p, d or f levels of Re form a band edge, spin–orbit coupling mixes them, which can brighten a weak or forbidden transition, though not one that parity forbids.", "The onsets share the error of HSE06's gap. In our tests on 35 oxides of early transition metals to which it gave over 4 eV, HSE06's gap was always wider than the measured one, mostly an edge of absorption, by 1.0 eV on average.", "Coordinates of k are in the reciprocal axes of the conventional cell.", "The remaining notes are on the crystal's structure and ground state.", "The gap in r²SCAN is typically 20 to 30% too narrow, by our tests."], "caution": "Some of these results are doubtful; see the notes after them.", "values": {"refractive_index_at_long_wavelengths": 1.77, "electronic_permittivity": 3.15, "refractive_index_at_589_nm": 1.81, "refractive_index_at_589_nm_by_polarisation": {"along a": 1.81, "along b": 1.81, "along c": 1.8}, "birefringence_at_long_wavelengths": 0.013, "birefringence_at_589_nm": 0.013, "abbe_number": 33, "onset_of_direct_absorption_at_1_per_μm_eV": 4.93, "onset_above_band_gap_eV": 0.34, "onset_of_direct_absorption_at_10_per_μm_eV": 5.71, "direct_absorption_at_589_nm_per_μm": 0, "efficiency_of_an_ideal_solar_cell_0.5_μm_thick_by_direct_absorption_percent": 0.0}, "structure": {"cell": {"a": 7.033, "b": 14.19, "c": 6.653}, "sites": [["Ca", "4c", 0, 0.091, 0.25], ["Re", "4c", 0, 0.742, 0.25], ["O", "8e", 0.2024, 0, 0], ["O", "8f", 0, 0.1853, 0.5424], ["O", "8g", 0.1989, 0.6711, 0.25], ["H", "16h", 0.2101, 0.4556, 0.0658], ["Cl", "4c", 0, 0.3848, 0.25]], "relaxed_in": "r²SCAN", "starting_structure": "a measured one from the Crystallography Open Database"}, "ground_state": {"method": "r²SCAN", "program": "dft", "energy_above_hull_meV_per_atom": 0, "magnetic_order": "none"}, "notes_on_the_results": {"notes": ["Every transition is moved up by 0.90 eV, which makes the least direct gap 4.73 eV, as in HSE06. The band gap in HSE06 is 4.59 eV, and without phonons nothing is absorbed between the two.", "The transition across r²SCAN's least direct gap, at a point near k = (0, 0.5, 0), is forbidden or nearly so: its Kane energy 2|p|²/m is under 0.01 eV. The first transition at that point whose mean Kane energy is 1 eV or more lies 1.28 eV higher.", "The polarisations' onsets lie close together: their spread, from where one reaches 1 per μm to where all do, is 0.08 eV.", "Up to 12 eV, the mean ε₂, smoothed, has 5 peaks, of which the lowest in energy and the most prominent are 5.2 at 6.1 eV, 2.5 at 7.1 eV, 3.4 at 8.2 eV and 4.8 at 10.5 eV.", "Spin–orbit coupling, which is left out, narrows the least direct gap by 0.05 eV, and may move the onsets by as much."]}, "run_times": {"this_property": ["HSE06 single point with band energies (26 atoms, 3×3×3 k-mesh, bands at 7 k-points): 29 s on 16 vCPUs (AMD EPYC).", "r²SCAN single point with independent-particle optics, 2 runs (26 atoms, 48 k-points): 23 s (1 k-point for the optics, 64 empty bands) and 9.7 min (94 empty bands) on 4 vCPUs (AMD EPYC).", "Together these used 48 vCPU-minutes."]}}